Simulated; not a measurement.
{"formula": "GeClF3", "space_group": "P2_1", "property": "effective masses", "method": {"name": "r²SCAN+rVV10 without spin–orbit coupling or phonons, as the bare bands' conductivity masses, averaged over each edge's carriers at 300 K", "program": "The DFT code and BoltzTraP2 26.3.1"}, "notes": ["A carrier's mass is the harmonic mean over directions.", "The distance to the next band is the least at one k-point, among the states within 0.1 eV of the edge.", "Values are capped at 50 mₑ. A heavier mass is only rough, and the interpolation's noise can make it far too light.", "Coordinates of k are in the reciprocal axes of the conventional cell.", "The remaining notes are on the crystal's structure and ground state.", "In a crystal of molecules, the gap in r²SCAN+rVV10 was typically 35 to 45% narrower than by G₀W₀ in our tests."], "caution": "Some of these results are doubtful; see the notes after them.", "values": {"electron_mass_mₑ": 0.74, "electron_masses_by_direction_mₑ": {"at 3° from the normal to the bc plane": 0.59, "along b": 0.77, "at 3° from c": 0.91}, "electron_density_of_states_mass_mₑ": 0.73, "effective_density_of_conduction_states_at_300_K_per_cm3": 1.6e+19, "conduction_bottom_at": "Γ", "distance_to_the_next_conduction_band_eV": 1.05, "hole_mass_mₑ": 13, "hole_masses_by_direction_mₑ": {"along c": 8.0, "along b": 9.9, "normal to the bc plane": "over 50"}, "hole_density_of_states_mass_mₑ": 18, "effective_density_of_valence_states_at_300_K_per_cm3": 1.9e+21, "valence_top_at": "zone-boundary point k = (0.5, 0, 0)", "distance_to_the_next_valence_band_eV": 0.0}, "structure": {"cell": {"a": 6.138, "b": 4.595, "c": 6.375, "beta": 94.27}, "sites": [["Ge", "2a", 0.231, 0, 0.2772], ["Cl", "2a", 0.0955, 0.6207, 0.7788], ["F", "2a", 0.2443, 0.6291, 0.281], ["F", "2a", 0.3402, 0.1131, 0.5157], ["F", "2a", 0.394, 0.1105, 0.0896]], "relaxed_in": "r²SCAN+rVV10", "starting_structure": "a calculated one from the Alexandria database"}, "ground_state": {"method": "r²SCAN+rVV10", "program": "dft", "energy_above_hull_meV_per_atom": 26, "magnetic_order": "none"}, "notes_on_the_results": {"notes": ["The valence band comes within 0.02 eV of its top at Γ too.", "Holes, whose edge lies at the zone-boundary point k = (0.5, 0, 0): 8.00 mₑ along c, 9.86 along b and 340 normal to the bc plane, with a harmonic mean of 13.1. Their band comes within 0.02 eV of that edge at Γ, where the gap counts as direct. Their density-of-states mass, with all bands and valleys, is 17.7 mₑ. At the edge's own wavevector, the next band lies 0.02 eV lower. Among the states within 0.1 eV of the edge, that vertical distance falls to zero."], "on_the_method": {"known_error": "We have no test on crystals of molecules or on bands as narrow as its holes', whose masses depend strongly on the functional, and whose real carriers often hop as small polarons."}}, "run_times": {"this_property": ["r²SCAN+rVV10 single point with band energies, 5 runs (10 atoms, 54 k-points): from 7 s (bands at 177 k-points) to 13 s (bands at 320 k-points) on 16 vCPUs (Intel Xeon), summing to 55 s.", "r²SCAN+rVV10 single point with band energies (10 atoms, 54 k-points, bands at 1 k-point): 7 s on 4 vCPUs (Intel Xeon).", "BoltzTraP2, band interpolation and Boltzmann transport (10 atoms, 5 bands, 531 irreducible k-points): 6 s on 4 vCPUs (AMD EPYC).", "Together these used 16 vCPU-minutes."]}}